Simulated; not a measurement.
{"formula": "Pd2MnSn", "space_group": "Fm-3m", "property": "shifts of the vibrations at Γ with pressure", "method": {"name": "harmonic modes at Γ, from force constants by displacements in r²SCAN, in cells with 2% less and more volume, with the shape and atoms relaxed, in the same magnetic order", "program": "The DFT code, with our own scripts for the modes and their slopes", "known_error": "In our only test on a metal, Sb, the slope was nearly twice the measured one, while in 14 insulators without moments, half of 62 measured slopes, all under 10 cm⁻¹ per GPa, were met within 0.4."}, "notes": ["A Grüneisen parameter is −d ln ν/d ln V, and a slope is that times the frequency over the bulk modulus, both at zero pressure and 0 K.", "In our tests, two codes' Grüneisen parameters differed by up to 0.15 for lines above 170 cm⁻¹, and mostly by up to 0.4 for those from 90 to 150, and none under 90 was compared. For a line near 90 cm⁻¹ that pressure softens fast, they were −5.9 and −4.4.", "In our tests on 20 non-magnetic metals in r²SCAN, 1.5 times the k-points along each axis changed the highest line's Grüneisen parameter by 3% or less in 18, and by 10 and 14% in the other two.", "The k-points can move a metal's low modes far: in our tests a denser mesh raised one by half in one metal, and made a large imaginary one real in another.", "The values leave out spin–orbit coupling.", "The remaining notes are on the crystal's structure and ground state.", "r²SCAN can give a metal moments that are too large, or that the real one lacks, and can choose the wrong order."], "caution": "Some of these results are doubtful; see the notes after them.", "structure": {"cell": {"a": 6.39}, "sites": [["Pd", "8c", 0.25, 0.25, 0.25], ["Mn", "4a", 0, 0, 0], ["Sn", "4b", 0.5, 0.5, 0.5]], "relaxed_in": "r²SCAN", "starting_structure": "a measured one from the Crystallography Open Database"}, "values": {"highest_mode_slope_cm-1_per_GPa": 3.1, "highest_mode_gruneisen_parameter": 2.47, "least_gruneisen_parameter_of_modes_from_50_cm-1": 2.4, "modes": [{"frequency_cm-1": 103, "symmetry": "T2g", "allowed_in": "Raman", "gruneisen_parameter": 3.5, "slope_cm-1_per_GPa": 2.6, "kinetic_energy_and_motion": "Pd 100%"}, {"frequency_cm-1": 158, "symmetry": "T1u", "allowed_in": "infrared", "gruneisen_parameter": 2.4, "slope_cm-1_per_GPa": 2.7, "kinetic_energy_and_motion": "Sn 69%, Pd 29%"}, {"frequency_cm-1": 177, "symmetry": "T1u", "allowed_in": "infrared", "gruneisen_parameter": 2.47, "slope_cm-1_per_GPa": 3.1, "kinetic_energy_and_motion": "Mn 83%, Pd 16%"}], "bulk_modulus_GPa": 141}, "ground_state": {"method": "r²SCAN", "program": "dft", "energy_above_hull_meV_per_atom": 0, "magnetic_order": "ferromagnetic"}, "notes_on_the_results": {"notes": ["If it's really a metal, free electrons largely hide the infrared lines.", "A separate calculation of its harmonic spectrum, by frozen waves, found no imaginary mode at its own wavevectors."]}, "run_times": {"this_property": ["r²SCAN relaxation in a fixed cell, 3 runs (4 atoms, 15×15×15 k-mesh, spin-polarised, 1 step): 7 to 13 s each on 16 vCPUs (AMD EPYC), summing to 28 s.", "r²SCAN finite-difference Γ-point phonons with their ground state, 3 runs (4 atoms, 15×15×15 k-mesh, spin-polarised): 81 to 90 s each on 16 vCPUs (AMD EPYC), summing to 4.3 min.", "Together these used 76 vCPU-minutes."]}}